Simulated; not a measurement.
{"formula": "Fr2ZrW3O12", "space_group": "C2", "property": "point defect", "of": {"defect": "Pm on Zr's site"}, "method": {"name": "HSE06 supercell at one k-point, with the atoms held where r²SCAN left them after a search in PBEsol, and corrected for its size, with the 4f electrons of Pm held in the core, as many as Pm³⁺ has", "program": "VASP 6.6.1, with our DFT code for the band gap and the permittivities, and pydefect 0.10.1 for the correction", "known_error": "This sort of defect wasn't checked systematically, but donors' levels deeper than 0.1 eV were 0.3 eV from measured ones on average, and anion vacancies' 0.5 eV; any level at which the 4f shell of Pm gains or loses an electron is missing, and so is any charge that needs one."}, "notes": ["Charges from +3 to −1 were calculated, in a supercell of 72 atoms whose images lie 10.5 Å apart. There, at one mean-value k-point, away from Γ, VASP relaxed 14 defect structures with PBEsol, and then, with r²SCAN, the best at each charge that the defect held. A relaxation stops, often at its first step in the second functional, once it is predicted to gain under 4 meV more in the first or 8 meV in the second, and that gain is counted. One that runs out of steps may have up to 50 meV left. The size correction (after Kumagai and Oba) uses a static permittivity of 19 to 26 by axis.", "The 4f electrons of Pm are held in the core, so any band edge, level or trapping that they would bring is left out.", "This Pm has no valence electron left to give once the defect's charge is −1, so at +1 the further holes are on the host's atoms. Only the nearest neighbours are listed, so longer bonds may be left out.", "In such a compound of W, HSE06's gap may be too wide as well as too narrow, and the levels' depths err with it.", "The remaining notes are on the crystal's structure and ground state.", "Nearly all the compounds of Fr from which the hull is built are copies of like elements' compounds, so a missing competing phase is likelier than usual.", "In a wide-gap oxide of Ti, V, Nb, Ta, Mo or W, the gap in r²SCAN is typically 0 to 15% below the measured edge of absorption, by our tests."], "caution": "Some of these results are doubtful; see the notes after them.", "structure": {"cell": {"a": 12.809, "b": 7.478, "c": 7.409, "beta": 124.93}, "sites": [["Fr", "4c", 0.1274, 0, 0.3775], ["Zr", "2a", 0, 0.5262, 0], ["W", "2b", 0, 0.4798, 0.5], ["W", "4c", 0.247, 0.735, 0.9796], ["O", "4c", 0.0617, 0.5257, 0.3288], ["O", "4c", 0.1214, 0.3238, 0.689], ["O", "4c", 0.1275, 0.6922, 0.6924], ["O", "4c", 0.1316, 0.3288, 0.0577], ["O", "4c", 0.1354, 0.718, 0.0659], ["O", "4c", 0.1901, 0.0125, 0.9399]], "relaxed_in": "r²SCAN", "starting_structure": "a guess, made by putting other elements into another crystal's structure, with its cell estimated from like compounds, by learned potentials and a fit to DFT's volumes"}, "values": {"host_band_gap_eV": 4.39, "stable_charges": [2, 1, -1], "transition_levels": [{"charges": "+2/+1", "above_valence_band_eV": 1.28, "below_conduction_band_eV": 3.1}, {"charges": "+1/-1", "above_valence_band_eV": 1.32, "below_conduction_band_eV": 3.07}]}, "ground_state": {"method": "r²SCAN", "program": "our DFT code", "energy_above_hull_meV_per_atom": 0, "magnetic_order": "none"}, "notes_on_the_results": {"notes": ["VASP then ran HSE06 on four of the defect's structures and on the perfect cell, with the atoms held. Those are the states that were stable in r²SCAN or might become so, and the hybrid hasn't tested any other charge. The valence-band top is the perfect cell's highest level, moved by r²SCAN's step from its k-point to the true top, and the gap of 4.4 eV is HSE06's by our DFT code. These values leave out spin–orbit coupling, which narrows the ground state's gap by 0.05 eV.", "As the Fermi level rises through the gap, the defect's charge goes from +2 to +1, then −1. (+2/+1) lies 1.28 eV above the valence-band top and 3.10 eV below the conduction-band bottom. (+1/−1) lies 1.32 eV above the valence-band top and 3.07 eV below the conduction-band bottom. It takes more than one electron at once (negative U), and there the charge 0 lies 0.44 eV higher.", "Counting from the valence-band top, the study from r²SCAN's energies, in the same gap, has (+2/+1) at 1.26 eV; (+1/−1) at 1.30 eV.", "At a charge of −1, it has 6 O at 2.28 Å, where Zr had 6 O at 2.09 Å. At a charge of +1, it has 6 O at 2.23 to 2.40 Å, where Zr had 6 O at 2.09 Å, and lies 0.3 Å off the site, and 4 O atoms have moved 0.7 to 0.9 Å off their sites, and two O have formed a bond of 1.48 Å. At a charge of +2, with one unpaired electron and 87% of the atoms' spin on two O, it has 7 O at 2.21 to 2.57 Å, where Zr had 6 O at 2.09 Å, and lies 0.5 Å off the site, and 4 O atoms have moved 0.7 to 0.9 Å off their sites, and two O have formed a bond of 1.34 Å.", "At a charge of +2, HSE06 leaves a force of 1.5 eV/Å, net of any in the perfect cell, on an atom, so that state might gain up to some tenths of an eV by relaxing."]}, "run_times": {"this_property": ["Our DFT code, r²SCAN single point (18 atoms, 3×3×3 k-mesh): 34 s on 4 vCPUs (Intel Xeon).", "Our DFT code, HSE06 single point with band energies (18 atoms, 16 k-points, bands at 2 k-points): 1.7 min on 16 vCPUs (Intel Xeon).", "Our DFT code, r²SCAN single point with band energies (18 atoms, 4×4×4 k-mesh, bands at 4 k-points): 93 s on 4 vCPUs (Intel Xeon).", "Our DFT code, r²SCAN DFPT Γ-point phonons, permittivity and Born charges with their ground state (18 atoms, 3×3×3 k-mesh, 4×4×4 k-mesh for the field's response in a reduced basis): 8.2 min on 16 vCPUs (AMD EPYC).", "pydefect, finite-size charge corrections, 26 runs: 1 to 3 s each on 4 vCPUs (AMD EPYC), summing to 58 s.", "Its runs, timed or not, include those on the perfect crystal, and the semilocal search for the defect's structures."]}}